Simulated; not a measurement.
{"formula": "CrMnNi2", "space_group": "I-4m2", "property": "Bader charges", "method": {"name": "r²SCAN, with Bader's analysis of the density", "program": "our DFT code", "known_error": "In our tests on over 100 crystals, our DFT code's and VASP's mean charges of an element differed by 0.01 e in the median, and by about 0.3 e at most, in perchlorates, where our DFT code's match a calculation with all the electrons."}, "notes": ["A Bader charge is not an oxidation state: in a salt it's usually smaller, and in an alloy it also counts how the atoms share the space.", "Our own script averages the atoms' charges, and gives any maximum of the density on a bond between two like atoms of a non-metal or metalloid to those atoms.", "Electrons between the atoms, as in an electride, count as an atom's unless the density has a maximum there.", "The remaining notes are on the crystal's structure and ground state.", "r²SCAN puts the magnetic metals Cr, Fe and Co too low in energy beside many of their compounds, so one that has been made can seem unstable, most of all where that element is among its competing phases.", "r²SCAN can give a metal moments that are too large, or that the real one lacks, and can choose the wrong order."], "values": {"mean_charges_e": {"Cr": 0.63, "Mn": 0.38, "Ni": -0.51}, "mean_basin_volumes_Å3": {"Cr": 10.8, "Mn": 11.3, "Ni": 12.8}}, "structure": {"cell": {"a": 3.621, "c": 7.265}, "sites": [["Cr", "2a", 0, 0, 0], ["Mn", "2c", 0, 0.5, 0.25], ["Ni", "2b", 0, 0, 0.5], ["Ni", "2d", 0, 0.5, 0.75]], "relaxed_in": "r²SCAN", "starting_structure": "a calculated one from the Alexandria database"}, "ground_state": {"method": "r²SCAN", "program": "our DFT code", "energy_above_hull_meV_per_atom": 105, "magnetic_order": "ferrimagnetic"}, "run_times": {"this_property": ["Our DFT code, r²SCAN single point with Bader charges (4 atoms, 4,500 k-points, spin-polarised): 3.5 min on 4 vCPUs (Intel Xeon)."]}}